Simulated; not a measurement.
{"formula": "K3(SeO4)F", "space_group": "I4/mcm", "property": "lattice thermal conductivity", "of": {"temperature_K": 600}, "method": {"name": "the phonons' Boltzmann equation with three-phonon, four-phonon and isotope scattering, and wave-like tunnelling between branches, on forces from r²SCAN", "program": "The DFT code, phono3py 4.13 and FourPhonon 1.3, with our own scripts for the force constants", "known_error": "In our tests near 300 K, some in PBEsol, crystals that were too anharmonic for this method or had imaginary modes came out at 0.3 to 4 times the measured value."}, "notes": ["The crystal is taken as perfectly ordered, and any mixing of its elements on one kind of site, as in a solid solution, would usually lower the conductivity, and greatly if their masses differ widely.", "An element's sites are numbered in the order in which the structure lists them.", "Wavevectors q are in the reciprocal axes of the conventional cell.", "The remaining notes are on the crystal's structure and ground state.", "The gap in r²SCAN is typically 20 to 30% too narrow, by our tests."], "caution": "Some of these results are doubtful; see the notes after them.", "values": {"conductivity_W_per_m_K": null}, "structure": {"cell": {"a": 7.282, "c": 11.429}, "sites": [["K", "4a", 0, 0, 0.25], ["K", "8h", 0.1875, 0.6875, 0], ["Se", "4b", 0, 0.5, 0.25], ["O", "16l", 0.1286, 0.6286, 0.3356], ["F", "4c", 0, 0, 0]], "relaxed_in": "r²SCAN", "starting_structure": "a calculated one from the Materials Project"}, "ground_state": {"method": "r²SCAN", "program": "dft", "energy_above_hull_meV_per_atom": 0, "magnetic_order": "none"}, "notes_on_the_results": {"notes": ["The conductivity isn't settled, since at 600 K the calculated widths of its phonons are on average 61.5% of their frequencies, counting none as over 100%, and we trust this perturbation theory only up to 8%. Without four-phonon scattering, whose calculated rates are unsure once they are so high, the mean width would be 21.6%. The fitted force constants give no imaginary phonon.", "The solution itself came to 0.87 W/(m K), as a mean over directions. That and the figures below may be far off, and count as no values. In our tests, crystals that were too anharmonic mostly came out at 0.4 to 0.9 times their measured conductivities, but CuI at 4 times. The force constants were fitted to the forces in 66 randomly displaced supercells, with Born charges found by perturbation theory with r²SCAN.", "By direction, the solution came to 0.87 W/(m K) in the plane of a and b, and 0.88 along c.", "The heat capacity is 2.31 MJ/(m³ K). In displacements as large as classical thermal motion's, the cubic forces are 26% of the harmonic ones. The strongest bonds set that figure, which says little of a loosely held atom. Over all the modes, most of which carry little heat, the phonons' widths are on average 61.5% of their frequencies, and would be 21.6% without four-phonon scattering. Four-phonon collisions make 57% of the scattering of those that carry the heat.", "Half of the heat is carried by phonons below 37 cm⁻¹, and nine tenths below 342, in a spectrum that reaches 918 and whose widest gap runs from 429 to 850. Half is carried by free paths of over 0.51 nm, in modes that hold 0.56% of the heat capacity. Half is carried by phonons that are faster than 2.1 km/s, and half by those that live longer than 0.34 ps. These medians follow whichever modes still carry the heat, so more scattering can raise them.", "By frequency, in steps of 50 cm⁻¹ from zero, the shares of the heat are 56, 5, 9, 10, 7, 0, 5, 2 and 6%, with 1% above 450. By branch, counted from the lowest at each wavevector, the first 6 carry 18, 23, 16, 1, 0 and 0%, and the other 48 together 42%.", "These are the 8 modes with the largest shares of the heat on this mesh of 490 wavevectors, each with its number of equivalent wavevectors, its frequency, speed and lifetime, and their joint share: branch 3 at q = (1/7, 0, 0), ×4, 26 cm⁻¹, 3.9 km/s, 1.1 ps, 6.1%; branch 2 at q = (1/7, 0, 0), ×4, 18 cm⁻¹, 2.8 km/s, 1.9 ps, 5.4%; branch 2 at q = (1/7, 0, 1/5), ×8, 23 cm⁻¹, 2.6 km/s, 1.2 ps, 4.9%; branch 3 at q = (0, 0, 1/5), ×2, 25 cm⁻¹, 4.2 km/s, 1.5 ps, 4.2%; branch 1 at q = (1/7, 0, 0), ×4, 15 cm⁻¹, 2.3 km/s, 1.8 ps, 3.6%; branch 1 at q = (1/7, 0, 1/5), ×8, 19 cm⁻¹, 2.1 km/s, 1.1 ps, 2.9%; branch 3 at q = (1/7, 1/7, 0), ×4, 37 cm⁻¹, 3.8 km/s, 0.57 ps, 2.5%; branch 2 at q = (2/7, 1/7, 1/5), ×16, 37 cm⁻¹, 2.5 km/s, 0.43 ps, 2.4%. The modes nearest Γ also stand for the longer waves that the mesh misses, so their shares, and those of the lowest frequencies, depend on the mesh. The four-phonon rates are sampled at random, so the lifetime and share of a mode that is scattered mostly that way can be far off.", "It would be 23% higher without four-phonon scattering, the same with one isotope of each element, and the same by relaxation times. Tunnelling between modes gives 93% of it, or 0.82 W/(m K), which is left out of the shares of the heat above. In grains of 100 nm, whose walls scatter every phonon, it is 0.87 W/(m K), or 100% as much. That includes 0.82 W/(m K) of tunnelling, which was calculated again with the walls' scattering added to the modes' widths. Of the heat in those grains, tunnelling aside, half is carried below 38 cm⁻¹ and nine tenths below 343, and the lowest three branches carry 56%. Tunnelling isn't calculated again for the mean values without four-phonon scattering and with one isotope of each element, but is held at 0.82 W/(m K).", "By the fitted force constants, the lowest optical mode at Γ is 57 cm⁻¹, with 44% of its kinetic energy on O, 41% on Se and 16% on K (15% on K2); and the lowest mode of the waves that double the cell, at the zone-boundary point q = (0, 0, 1), is 20 cm⁻¹, with 75% of its kinetic energy on O and 24% on F. Under 40 cm⁻¹ the fit can be off by tens of cm⁻¹, and can hide a weak instability. A mode can be low because its atoms are heavy, so these shares needn't show which atom is held most loosely.", "At 600 K its phonons are strongly damped. Heat then also shifts their frequencies, which is left out, and can change the value by a third or more. The widths and the four-phonon share may be too high, and the conductivity too low, since the crystal has stiff bonds, with phonons up to 918 cm⁻¹, and where such bonds swing, as in a molecular ion, this method can overstate four-phonon scattering.", "In its harmonic spectrum, by frozen waves, a mode at Γ or on the zone's boundary is too soft, beside the calculation's noise, to be sure of its frequency or that it's real."]}, "run_times": {"this_property": ["Drawing of randomly displaced supercells: 2 s on 4 vCPUs (AMD EPYC).", "r²SCAN single point, 48 runs: from 9 s (90 atoms, 2 k-points) to 30 s (90 atoms, 9 k-points) on 16 vCPUs (AMD EPYC), summing to 11 min.", "r²SCAN single point, 22 runs: from 19 s (54 atoms, 4 k-points) to 23 s (72 atoms, 2 k-points) on 4 vCPUs (AMD EPYC), summing to 7.7 min.", "r²SCAN DFPT permittivity and Born charges with their ground state (18 atoms, 32 k-points, further k-points of its own for the field's response): 10 s on 16 vCPUs (AMD EPYC).", "phono3py and FourPhonon, phonon Boltzmann transport with three-phonon scattering and randomly sampled four-phonon processes, after a fit of force constants to given forces (18 atoms, 490 three-phonon q-points): 4.5 min on 16 vCPUs (Intel Xeon).", "Together these used 4.7 vCPU-hours."]}}